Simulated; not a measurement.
{"title": "A matched pair for the selective deposition of TaN: TaCl₅, with BuSH as the inhibitor, on Cu(111) and on SiO₂", "precursor": "TaCl₅ [tantalum pentachloride]", "inhibitor": "BuSH [butanethiol]", "co-reactant": "NH₃ [ammonia]", "series": ["Selective deposition: TaCl₅ [tantalum pentachloride], after BuSH [butanethiol], on two surfaces. The first is each member in turn, and the second is amorphous SiO₂ with 4.1 OH per nm²", "Selective deposition: each precursor, after BuSH [butanethiol], on two surfaces. The first is bare Cu(111), and the second is amorphous SiO₂ with 4.1 OH per nm²"], "method": "Plane-wave PAW DFT, on periodic slabs. Learned potentials quenched any glass and proposed the poses and paths, and r²SCAN+rVV10 refined the lowest, so it gives the structures, bond lengths and charges. The other functionals' energies are single points on those structures, with hybrids only where the slab has a gap. A lower pose or path may exist, and only a few sorts of first reaction were searched. On a layer those were up to three sorts at what is left of the surface, and one attack on the inhibitor.", "known_errors": "Such calculations failed our test of whether they predict a measured selectivity. A kinetic rule, which we fixed beforehand, turned their energies into a call of growth on one surface, on the other, or with no selectivity. It was right for 22 of 50 published cases (44%), where always saying “no selectivity” is right for 25. Of the 25 selective cases it got 6 and had 3 backwards, and it called 9 of the other 25 selective. Where all the functionals agreed it was right for 19 of 38. On 24 further cases it got 11, as does that same guess. This tests the slabs, the energies and that rule together, and says nothing of any one energy's accuracy. The simpler comparisons of rates that are given here weren't tested themselves, and neither they nor the methods' agreement should be read as a forecast of whether or where a film grows. Each surface is one small, ideal patch, which is taken to stay as it is. A rate is that of the most reactive site that was found, however scarce, so a face with few such sites can seem as reactive as one with many. Steps, grain boundaries, dirt, later reactions, the precursor's decomposition in the gas and the growth of nuclei are left out, so a ratio of first steps' rates isn't a film's selectivity. This method's transition states missed our check against measurements: r²SCAN+rVV10 put 18 of 19, mostly of small molecules on silicon and metals, lower against the gas than experiments do, and was off by 0.38 eV on average (76% of their mean size, or 3.7 decades in a rate at 250 °C), and rev-vdW-DF2 by 0.30 eV (59%). A second check judged r²SCAN+rVV10's mean errors by pass marks that we fixed beforehand. Its measurements are mostly of small molecules, and its desorptions mostly of weakly bound ones, near 200 K. The 55 free-energy barriers to desorption from metals were 22% off, mostly too high, which passes, but is no better than guessing one value for all (rev-vdW-DF2 was 30% off, mostly too low, and misses). Without Au and Ag r²SCAN+rVV10's error is 32%, which would miss. The 31 on bare oxides and graphite were 18% off, which passes (rev-vdW-DF2 was 29% off, and misses). The 20 prefactors of desorption were 1.5 decades off, mostly too high, which only just passes, but is no better than guessing one value for all. The 16 free-energy barriers to a first reaction on metals were 26% off, mostly too low, which misses (rev-vdW-DF2 was 26% off, mostly too low, and misses). The 14 free-energy barriers to a layer's decomposition on metals were 51% off, mostly too high, which misses, and is no better than guessing one value for all (rev-vdW-DF2 was 50% off, and misses). The worst was four times too high, in a perfect layer that left its fragments no free site, and 3 more layers gave no value. The 10 chances that a precursor reacts at a collision were 4.2 decades off, too high in 8, which misses, and is no better than guessing one value for all (rev-vdW-DF2 was 4.0 decades off, too high in 8, and misses). About half of those references are our estimates from the dose that saturates a face, whereas the calculation is for its best site. The 12 chances that H₂ or CH₄ reacts at a collision with a metal were 1.6 decades off, too high in 12, which passes (rev-vdW-DF2 was 1.0 decades off, too high in 10, and passes). The 43 full layers' densities were 27% off, which misses. On metals the outcome was right for 42 of 43 molecules that react on heating, and 18 of 27 that leave whole, which misses. Another 5 of its slowest cases hadn't ended. No rate was checked for a precursor of Mo, Ru or Hf, on a native oxide, or for any precursor on a layer. The SiO₂ slab isn't in its lowest form. The values here count from the slab as it was prepared, unless they say otherwise.", "definitions": "Energies are electronic ones, in eV, with no zero-point term. A binding energy, a top and a reaction energy count from the surface and the molecule apart, and are negative where they lie lower. A reaction's top is its highest saddle, or what stands in for one, and its products may lie higher still. Its barrier is that top above the whole molecule's bound state, as it's given. No barrier was searched between that state and the gas or a path's start, so the desorption barrier is taken as the binding's size. A reaction's values are those of the site where its path was followed, and its product may lie lower at another. A table of the fastest reaction's rates takes each method's own fastest at each temperature. But on a layer each reaction's way in from the gas was followed too, and gives the top where it's the harder step. A layer's loss counts from the intact layer, with any co-reactant apart. It's that of one of the better-held molecules, so a weaker one may go sooner, and the last ones later. A method that has no value for it is given r²SCAN+rVV10's in the fates. Those and the uptakes are a freshly dosed layer's, before any co-reactant. A star marks what is bound to the surface, and ·H a molecule or ligand that has taken up a hydrogen.", "rates": {"about": "Rates are by transition-state theory, from each named method's energies on r²SCAN+rVV10's structures, with a value for each temperature. The spread is the range of the methods' logarithms. rev-vdW-DF2 and optB88-vdW are close kin, so their agreement shows little. Gases are ideal, with their translation, rigid rotation, symmetry number and spin. Calculated vibrations are r²SCAN+rVV10's harmonic ones, of the whole molecule and of the surface's light atoms that it engages. A small imaginary one counts as real, and any under 50 cm⁻¹ is raised to that. Vibrations from the clean face are r²SCAN+rVV10's harmonic ones for the same sort of state without the inhibitor, so they leave out any entropy that crowding takes. Estimated vibrations come from a rule of ours, which turns a gas's rigid motions into soft vibrations and is fitted to calculated ones, so their prefactors are only typical ones. On 919 calculated states, most of them outside that fit, it misses the free energy's thermal part by 12% on average (about 13-fold in a rate at 280 °C), and by far more with bulky ligands, so it's shifted to match a like calculated state where there is one. Every site is taken to cover 0.2 nm², to match the calculated one, to ignore its neighbours and to trap each molecule that strikes it while it's empty. Desorption follows from that by detailed balance. “At once” marks a constant over kT/h, about 10¹³ s⁻¹, where this theory fails and no spread is given. A reaction's rate is how fast an unreacted site is converted for good, if that were its only reaction. A product can fall back until its by-product leaves, or until a further step uses it up, which is assumed to take a second. Only the time that a site spends unreacted is counted, so a rate can exceed that step's. A layer's group that leaves as a molecule counts as lost only once it's in the gas. An H atom that splits off an arriving molecule on a metal is assumed not to return. The rate includes the wait for a molecule, so it can't exceed the collisions, and methods that all reach that limit may still differ on the barrier. Tunnelling, other conformers and a weakly bound molecule's free gliding are left out, so the spread isn't the whole error. These are single steps on an ideal face, and not rates of growth.", "celsius": [250, 400, 550], "pressures_Pa": {"precursor": 10, "inhibitor": 100, "co-reactant": 100}}, "surfaces": {"Cu(111)": {"is": "bare Cu(111)", "work_function_eV": {"r²SCAN+rVV10": 4.93}}, "SiO₂": {"is": "amorphous SiO₂ with 4.1 OH per nm²", "note": "This is one patch of 1.5 nm² of one glass, whose sites differ from each other and from other patches'. It has strained small rings, and hollows about 5 Å deep.", "slab's_band_edges_from_the_vacuum_eV": {"r²SCAN+rVV10": {"highest_filled": -8.15, "lowest_empty": -1.93}, "HSE06-D3(BJ)": {"highest_filled": -9.09, "lowest_empty": -1.75}}}}, "precursor_on_the_clean_surfaces": {"Cu(111)": {"cell": "0.88 nm², 64 atoms before the gas, 4×4 k-points and 510 eV", "whole_molecule": {"held_by": "3 bonds between its Ta and the face's Cu and 6 bonds between its Cl and the face's Cu", "shortest_distances_Å": {"its Ta to the face's Cu": 2.52, "its Cl to the face's Cu": 2.42}, "its_most_stretched_bond": "Ta–Cl, by 10%", "bader_charge_of_the_bound_molecule_e": -0.6, "binding_energy_eV": {"r²SCAN+rVV10": -1.61, "rev-vdW-DF2": -0.98, "optB88-vdW": -1.0, "spread": "0.63 eV (39%)"}, "vibrations": "calculated", "desorption": {"log10_prefactor_per_second_at_400_C": 16.3, "log10_rate_constant_per_second": {"r²SCAN+rVV10": [2.1, 5.3, 7.3], "rev-vdW-DF2": [8.1, 10.0, 11.1], "optB88-vdW": [8.0, 9.9, 11.0], "spread": [6.0, 4.7, 3.8]}}}, "fastest_reaction_by_r²SCAN+rVV10_at_400_C": {"equation": "TaCl₅ → TaCl₄* + Cl*", "doubts": ["Some of these results are doubtful; see the notes after them."], "sort": "scission of its Ta–Cl bond", "lengths_at_its_top_Å": {"Ta–Cl, parting": 3.07}, "bader_charge_of_the_gas's_atoms_at_its_end_e": -0.82, "reaction_energy_eV": {"r²SCAN+rVV10": -2.05, "rev-vdW-DF2": -1.32, "optB88-vdW": -1.35, "spread": "0.73 eV (36%)"}, "vibrations": "calculated", "log10_prefactor_per_second_at_400_C": 12.4, "notes_on_the_results": {"doubts": ["By r²SCAN+rVV10 at 400 °C its product mostly falls back, so its rate rests on the assumed further step, and would be higher if that is quicker, as when its parts move apart on the metal or one of them desorbs.", "Its reaction energy is that of a lower form of the product, to which no way was calculated."]}}}, "SiO₂": {"cell": "1.45 nm², 101 atoms before the gas, 1×1 k-points and 540 eV", "whole_molecule": {"held_by": "1 bond between its Ta and the face's O and 1 hydrogen bond between its Cl and the face's H", "shortest_distances_Å": {"its Ta to the face's O": 2.24, "its Cl to the face's H": 2.37}, "its_most_stretched_bond": "Ta–Cl, by 4%", "bader_charge_of_the_bound_molecule_e": -0.05, "binding_energy_eV": {"r²SCAN+rVV10": -1.22, "rev-vdW-DF2": -1.0, "optB88-vdW": -1.18, "HSE06-D3(BJ)": -1.23, "ωB97M-V": -1.25, "spread": "0.25 eV (20%)"}, "vibrations": "calculated", "desorption": {"log10_prefactor_per_second_at_400_C": 17.4, "log10_rate_constant_per_second": {"r²SCAN+rVV10": [6.8, 9.2, 10.6], "rev-vdW-DF2": [8.9, 10.8, 12.0], "optB88-vdW": [7.2, 9.5, 10.9], "HSE06-D3(BJ)": [6.7, 9.1, 10.6], "ωB97M-V": [6.5, 9.0, 10.5], "spread": [2.4, 1.8, 1.5]}}}, "fastest_reaction_by_r²SCAN+rVV10_at_400_C": {"equation": "O–H* + TaCl₅ → O–TaCl₄* + HCl", "doubts": ["Some of these results are doubtful; see the notes after them."], "sort": "exchange of its Cl with the face's O–H", "lengths_at_its_top_Å": {"O–H, parting": 2.29, "H–Cl, forming": 1.29, "Ta–O, forming": 1.92}, "reaction_energy_with_the_by_product_in_the_gas_eV": {"r²SCAN+rVV10": -0.92, "rev-vdW-DF2": -0.73, "optB88-vdW": -0.89, "HSE06-D3(BJ)": -0.94, "ωB97M-V": -1.03, "spread": "0.30 eV (33%)"}, "desorption_barrier_of_the_by_product_eV": {"r²SCAN+rVV10": 0.22, "rev-vdW-DF2": 0.19, "optB88-vdW": 0.23, "HSE06-D3(BJ)": 0.23, "ωB97M-V": 0.19, "spread": "0.04 eV (18%)"}, "vibrations": "calculated", "log10_prefactor_per_second_at_400_C": 15.1, "notes_on_the_results": {"doubts": ["Another proposed path, which might be lower, came to nothing in DFT.", "Its saddle is very loose, or another motion's."]}}}}, "inhibitor_on_the_clean_surfaces": {"Cu(111)": {"cell": "0.88 nm², 64 atoms before the gas, 4×4 k-points and 510 eV", "whole_molecule": {"held_by": "1 bond between its S and the face's Cu", "shortest_distances_Å": {"its S to the face's Cu": 2.34}, "bader_charge_of_the_bound_molecule_e": 0.05, "binding_energy_eV": {"r²SCAN+rVV10": -1.14, "rev-vdW-DF2": -0.9, "optB88-vdW": -1.0, "spread": "0.24 eV (21%)"}, "vibrations": "calculated", "desorption": {"log10_prefactor_per_second_at_400_C": 17.0, "log10_rate_constant_per_second": {"r²SCAN+rVV10": [7.0, 9.3, 10.7], "rev-vdW-DF2": [9.3, 11.1, 12.1], "optB88-vdW": [8.4, 10.4, 11.6], "spread": [2.3, 1.8, 1.4]}}}, "fastest_reaction_by_r²SCAN+rVV10_at_400_C": {"equation": "BuSH → SBu* + H*, by S–H scission", "doubts": ["Some of these results are doubtful; see the notes after them."], "sort": "scission of its S–H bond", "lengths_at_its_top_Å": {"S–H, parting": 1.67}, "bader_charge_of_the_gas's_atoms_at_its_end_e": -0.68, "vibrations": "calculated", "log10_prefactor_per_second_at_400_C": 13.2, "notes_on_the_results": {"doubts": ["By r²SCAN+rVV10 at 400 °C its H could return within a second, so its rate holds only if that H is carried off.", "Its reaction energy is that of a lower form of the product, to which no way was calculated."]}}, "other_reactions": [{"equation": "BuSH → SH* + C₄H₉*", "doubts": ["Some of these results are doubtful; see the notes after them."], "notes_on_the_results": {"doubts": ["At 400 °C its product mostly falls back.", "Its reaction energy is that of a lower form of the product, to which no way was calculated."]}}]}, "SiO₂": {"cell": "1.45 nm², 101 atoms before the gas, 1×1 k-points and 540 eV", "whole_molecule": {"held_by": "2 hydrogen bonds between its S and the face's H", "shortest_distances_Å": {"its S to the face's H": 2.17}, "bader_charge_of_the_bound_molecule_e": 0.09, "binding_energy_eV": {"r²SCAN+rVV10": -0.94, "rev-vdW-DF2": -0.9, "optB88-vdW": -1.14, "HSE06-D3(BJ)": -1.03, "ωB97M-V": -0.94, "spread": "0.24 eV (26%)"}, "vibrations": "calculated", "desorption": {"log10_prefactor_per_second_at_400_C": 17.2, "log10_rate_constant_per_second": {"r²SCAN+rVV10": [9.5, 11.2, 12.3], "rev-vdW-DF2": [9.9, 11.6, 12.6], "optB88-vdW": [7.5, 9.7, 11.1], "HSE06-D3(BJ)": [8.6, 10.6, 11.8], "ωB97M-V": [9.5, 11.3, 12.3], "spread": [2.4, 1.9, 1.5]}}}, "fastest_reaction_by_r²SCAN+rVV10_at_400_C": {"equation": "OH* + BuSH → SBu* + H₂O", "sort": "condensation of its S–H with the face's O–H group", "lengths_at_its_top_Å": {"S–H, parting": 1.68, "Si–O, parting": 1.74, "H–O, forming": 1.16, "Si–S, forming": 2.47}, "desorption_barrier_of_the_by_product_eV": {"r²SCAN+rVV10": 0.2, "rev-vdW-DF2": 0.06, "optB88-vdW": 0.13, "HSE06-D3(BJ)": 0.06, "ωB97M-V": 0.17, "spread": "0.14 eV (70%)"}, "vibrations": "calculated", "log10_prefactor_per_second_at_400_C": 11.9}, "other_reactions": [{"equation": "BuSH → SBu* + H*, by S–H scission, opening one of the face's Si–O bonds", "notes_on_the_results": {"doubts": ["At 400 °C its product mostly falls back.", "A path with a saddle 0.12 eV lower was passed over, for its poorer product or its other stages."]}}]}}, "inhibitor_layers": {"Cu(111)": {"form": "a layer of C₄H₉S from BuSH, held by S–Cu bonds (BuSH → C₄H₉S* + ½ H₂)", "molecules_in_the_cell": 9, "molecules_per_nm2": 6.1, "height_Å": 7.9, "bonds_to_the_face": {"S–Cu": {"for_each_molecule": 3.0, "mean_Å": 2.31}}, "share_of_the_face_hidden_from_above": 0.97, "widest_opening_from_above_Å": 0.4, "widest_opening_with_one_missing_Å": 2.2, "energy_of_adding_the_first_eV": {"r²SCAN+rVV10": -1.59, "rev-vdW-DF2": -1.2, "optB88-vdW": -1.23, "spread": "0.39 eV (25%)"}, "loss_by_heat": {"equation": "C₄H₉S* → C₄H₉* + S*", "doubts": ["Some of these results are doubtful; see the notes after them."], "reaction_energy_eV": {"r²SCAN+rVV10": 1.39, "rev-vdW-DF2": 1.29, "optB88-vdW": 1.25, "spread": "0.14 eV (10%)"}, "vibrations": "calculated and estimated", "log10_rate_of_crossing_its_top_per_molecule_per_second": {"r²SCAN+rVV10": [-1.6, 1.6, 3.7], "rev-vdW-DF2": [-0.5, 2.5, 4.4], "optB88-vdW": [-0.3, 2.7, 4.6], "spread": [1.3, 1.1, 0.9]}, "notes_on_the_results": {"doubts": ["By r²SCAN+rVV10 at 400 °C its product mostly falls back, so its rate of crossing is an upper limit on its decomposing by this path.", "In C₄H₉S* → C₄H₉* + S* nothing was followed to the gas. Its products lie where the path ended, which may be far above their lowest places. So the molecule may decompose nearly as fast as it crosses that top."]}}, "loss_by_NH₃": {"equation": "C₄H₉S* + NH₃ → BuSH + NH₂*", "doubts": ["Some of these results are doubtful; see the notes after them."], "reaction_energy_with_the_by_product_in_the_gas_eV": {"r²SCAN+rVV10": 2.44, "rev-vdW-DF2": 2.21, "optB88-vdW": 2.37, "spread": "0.23 eV (9%)"}, "vibrations": "calculated", "log10_rate_per_molecule_per_second": {"r²SCAN+rVV10": [-15.4, -10.5, -7.8], "rev-vdW-DF2": [-13.3, -9.6, -7.5], "optB88-vdW": [-14.7, -10.0, -7.4], "spread": [2.1, 0.9, 0.4]}, "notes_on_the_results": {"doubts": ["A stretch of its way has no located saddle, and a higher one may lie there.", "This is of NH₃'s binding. No bound state of the whole molecule was found."]}}}, "SiO₂": {"form": "a layer of C₄H₉S from BuSH, held by S–Si bonds, in place of some of the face's OH (BuSH + OH* → C₄H₉S* + H₂O)", "molecules_in_the_cell": 5, "molecules_per_nm2": 3.4, "height_Å": 3.5, "bonds_to_the_face": {"S–Si": {"for_each_molecule": 1.0, "mean_Å": 2.11}}, "share_of_the_face_hidden_from_above": 0.94, "widest_opening_from_above_Å": 1.6, "widest_opening_with_one_missing_Å": 2.4, "face's_protons_left_in_the_cell": {"O–H": 1}, "energy_of_adding_the_first_eV": {"r²SCAN+rVV10": 0.24, "rev-vdW-DF2": 0.19, "optB88-vdW": 0.06, "HSE06-D3(BJ)": 0.06, "ωB97M-V": 0.2, "spread": "0.18 eV (75%)"}, "notes_on_the_results": {"doubts": ["By r²SCAN+rVV10 this form wouldn't be taken up in 100 s at 100 Pa and then stay for a second, between 100 and 300 °C, so the layer may not form.", "At 200 °C, with the inhibitor at 100 Pa and what it gives off at 0.1 Pa, this layer's free energy is about 1.7 eV a cell above that of the clean face, by r²SCAN+rVV10 and a lone molecule's thermal terms. So it would fill only with more of the inhibitor, or less of that gas."]}}}, "precursor_on_a_full_layer": {"Cu(111)": {"note": "These take the layer as given, though r²SCAN+rVV10 doesn't show it to stay at 400 or 550 °C.", "cell": "1.48 nm², with 234 atoms in the slab and its layer, 2×2 k-points and a cutoff of 510 eV", "not_searched": ["The products of scission of its Ta–Cl bond didn't keep their bonds as DFT relaxed them."], "whole_molecule": {"held_by": "no bond or hydrogen bond, going by distances", "shortest_distances_Å": {"its Ta to an inhibitor's H": 2.75}, "height_of_its_Ta_above_the_undisturbed_layer's_highest_heavy_atom_Å": 3.5, "bader_charge_of_the_bound_molecule_e": -0.27, "binding_energy_eV": {"r²SCAN+rVV10": -0.52, "rev-vdW-DF2": -0.47, "optB88-vdW": -0.66, "spread": "0.19 eV (37%)"}, "vibrations": "estimated", "desorption": {"log10_rate_constant_per_second": {"r²SCAN+rVV10": ["at once", "at once", "at once"], "rev-vdW-DF2": ["at once", "at once", "at once"], "optB88-vdW": [11.7, 12.8, "at once"]}}}}, "SiO₂": "It wasn't calculated, since this layer isn't shown to stay at any of these temperatures, by any of the methods."}, "precursor_on_a_layer_with_one_molecule_missing": {"Cu(111)": {"note": "These take the layer as given, though r²SCAN+rVV10 doesn't show it to stay at 400 or 550 °C.", "cell": "1.48 nm², with 220 atoms in the slab and its layer, 2×2 k-points and a cutoff of 510 eV", "whole_molecule": {"held_by": "no bond or hydrogen bond, going by distances", "shortest_distances_Å": {"its Cl to an inhibitor's H": 2.8}, "height_of_its_Ta_above_the_undisturbed_layer's_highest_heavy_atom_Å": 1.6, "bader_charge_of_the_bound_molecule_e": -0.31, "binding_energy_eV": {"r²SCAN+rVV10": -0.75, "rev-vdW-DF2": -0.64, "optB88-vdW": -0.91, "spread": "0.27 eV (36%)"}, "vibrations": "estimated", "desorption": {"log10_prefactor_per_second_at_400_C": 16.7, "log10_rate_constant_per_second": {"r²SCAN+rVV10": [10.8, 12.1, 12.9], "rev-vdW-DF2": [11.9, 13.0, "at once"], "optB88-vdW": [9.3, 11.0, 12.0], "spread": [2.6, 2.0, null]}}}, "other_reactions": [{"equation": "TaCl₅ → TaCl₄* + Cl*", "r²SCAN+rVV10": {"reaction_energy_eV": 0.15}, "notes_on_the_results": {"doubts": ["At 400 °C its product mostly falls back."]}}]}, "SiO₂": "It wasn't calculated, since this layer isn't shown to stay at any of these temperatures, by any of the methods."}, "comparison": {"about": "These are calculated steps on ideal slabs, and no forecast of whether or where a film grows, even where the methods agree. A rule that we built on such steps called 22 of 50 published cases of selective deposition rightly (44%), where always saying “no selectivity” gets 25. What follows comes from the same states as the rates above. The precursor's uptake is how often an empty site gains it for at least a second. Where the bound molecule stays that long, every collision is assumed to count, less any that a calculated saddle before that state turns back. Otherwise it's the collisions times the chance of its likeliest reaction that leaves its central atom there. It has a range where a product can fall back or carry that atom off, or where the whole molecule, if it ignored its neighbours, would fill most sites but leaves within a second, as the further step that uses that state up takes a second or no time. Where r²SCAN+rVV10 has a by-product leave within that second, its calculated exit is the further step, and gives no range. By our own criterion the inhibitor stays where a lone molecule takes the layer's form within 100 s at 100 Pa, and then can't return to the gas within a second. A form that loses an H to a metal, or an acidic one to a bare metallic nitride's N or a metal's adsorbed O (whose hop to the metal is assumed), stays instead unless it's over 0.2 eV uphill in free energy, with that H adsorbed or gone as H₂ at 0.1 Pa, and always where we lack the H's energy. The layer is then taken to be complete, unless heat removes one of its molecules, or takes one over the top of a scission on a metal (other than a β hydrogen's), within a second, which may only thin it, and the precursor then has no rate. Nor has it where a form that wouldn't last crosses such a top, or loses one of two fragments other than H, sooner than it returns to the gas. Otherwise, where no form stays the surface is taken to be clean, though a few molecules may still break there, and where only another form does, whose layer wasn't calculated, the precursor has no rate. A layer is full by our own cut-off on what a further molecule gains, and a missing molecule's site is as it was before the inhibitor came. Further bonds, cross-links and reactions of a molecule's leftover ligands are left out, and only a few sorts of loss were searched. A form that has given off a by-product is assumed not to return, though on a hydroxylated oxide it might, by taking a neighbouring OH's proton.", "the_inhibitor's_fate": {"Cu(111)": {"r²SCAN+rVV10": ["stays", "may decompose", "thins or decomposes"], "rev-vdW-DF2": ["stays", "thins or decomposes", "thins or decomposes"], "optB88-vdW": ["stays", "thins or decomposes", "thins or decomposes"]}, "SiO₂": {"r²SCAN+rVV10": ["reacts too slowly to stay", "reacts too slowly to stay", "reacts too slowly to stay"], "rev-vdW-DF2": ["reacts too slowly to stay", "reacts too slowly to stay", "reacts too slowly to stay"], "optB88-vdW": ["reacts too slowly to stay", "reacts too slowly to stay", "reacts too slowly to stay"], "HSE06-D3(BJ)": ["reacts too slowly to stay", "reacts too slowly to stay", "reacts too slowly to stay"], "ωB97M-V": ["reacts too slowly to stay", "reacts too slowly to stay", "reacts too slowly to stay"]}}, "log10_of_the_precursor's_uptake_on_Cu(111)_over_that_on_SiO₂": {"without the inhibitor": {"r²SCAN+rVV10": [0.0, "-2.0 to 0.2", "-4.4 to 0.4"], "rev-vdW-DF2": ["-4.6 to 0.4", "-6.9 to 0.7", "-8.2 to 0.7"], "optB88-vdW": ["-4.8 to 0.0", "-7.4 to 0.0", "-8.9 to -0.1"], "spread": [4.8, 5.4, 4.5]}}, "at_400_C": {"the inhibitor": "By r²SCAN+rVV10, on Cu(111) the inhibitor may decompose, and on SiO₂ it reacts too slowly to stay. On Cu(111) the layer's form lasts only if the H that it loses is carried off. On Cu(111) heat breaks up a better-held molecule of the layer in very roughly 10^-2 s (C₄H₉S* → C₄H₉* + S*, +1.4 eV), though its fragments lie so high, where its path ended, that they would nearly always rejoin. What that leaves can differ from the calculated gap.", "without the inhibitor": "By r²SCAN+rVV10, on Cu(111) the precursor is taken up by reacting (TaCl₅ → TaCl₄* + Cl*), at about 10^2 s⁻¹, or at about 10^4 s⁻¹ if that product, which can fall back, is used up at once. On SiO₂ the precursor is taken up by reacting (O–H* + TaCl₅ → O–TaCl₄* + HCl), at about 10^4 s⁻¹. Its calculated uptake is left undecided between the two by all 3 methods. It's over 1 s⁻¹ on both by r²SCAN+rVV10."}}, "run_times": {"about": "Measured hours of all the calculations that this pair draws on, most of which other records share. A card is a GPU.", "programs": ["dft", "dft", "PET-MAD-S 1.6.0", "simple-dftd3 1.7"], "r²SCAN+rVV10": {"core_hours": 1289.01}, "rev-vdW-DF2": {"core_hours": 170.12}, "optB88-vdW": {"core_hours": 168.23}, "HSE06-D3(BJ)": {"core_hours": 5.39, "card_hours": 0.09}, "ωB97M-V": {"core_hours": 13.38, "card_hours": 0.16}, "searches, and other runs": {"core_hours": 671.47, "card_hours": 0.23}}}